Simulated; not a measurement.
{"formula": "HfRh6Sb", "space_group": "P4/mmm", "property": "optical response and colour of a metal", "method": {"name": "r²SCAN", "program": "dft", "known_error": "In our tests on 21 metals, its reflectance near 633 nm missed the measured one by 4 percentage points in the median, but by 19 to 28 in copper, TiN and AuAl₂, and in an earlier test by 38 in VN."}, "notes": ["The spectrum is that of independent particles, without local fields or spin–orbit coupling. The free electrons' damping isn't calculated, but taken as 0.1 eV. The transitions between bands are smeared by 0.1 eV, and their lifetimes, which would smooth peaks and dips, are left out.", "A reflectance is a flat surface's at normal incidence, and the colour is that of its mirror reflection in daylight. They and ε are means over polarisations. The film is free-standing and has that mean ε, and the sunlight is AM1.5G. The sphere is far smaller than the wavelength, and a value for a range is a mean over photon energy.", "The lowest plasmon is taken as the first energy at which ε₁ rises through zero with an ε₂ under 2, or under 5 if that zero is sharp. The strongest peak of energy loss can lie far higher. Over 8 eV ε₁ often grazes zero, so the plasmon can be many eV wide, and another zero could have counted. Its energy hasn't been tested against measurement."], "values": {"unscreened_plasma_energy_of_free_electrons_eV": 4.56, "least_unscreened_plasma_energy_over_polarisations_eV": 4.36, "polarisation_of_plasmon_and_onset": "along c", "lowest_plasmon_eV": 10.38, "interband_onset_eV": null, "reflectance_percent": {"450 nm": 59, "550 nm": 65, "633 nm": 64, "650 nm": 64}, "permittivity_at_633_nm": {"ε1": -3.8, "ε2": 36}, "interband_ε2": {"0.5 eV": 33, "0.75 eV": 37, "1 eV": 54, "1.25 eV": 44, "1.5 eV": 47, "2 eV": 35, "3 eV": 19, "5 eV": 8.6}, "plasmonic_quality_−ε1/ε2_at_633_nm": 0.1, "colour_CIELAB": {"L*": 84, "a*": -2, "b*": 5, "C*": 5}, "sunlight_absorbed_by_an_opaque_piece_percent": 36, "daylight_through_a_10_nm_film_percent": 13, "width_of_hyperbolic_range_eV": 0.0, "absorption_of_a_small_sphere_in_water_um2_per_um3": {"400 to 700 nm": 11, "700 to 1350 nm": 3.0}, "mean_interband_ε2_from_800_to_2500_nm": 44}, "structure": {"cell": {"a": 5.542, "c": 3.925}, "sites": [["Hf", "1a", 0, 0, 0], ["Rh", "2f", 0, 0.5, 0], ["Rh", "4k", 0.2495, 0.2495, 0.5], ["Sb", "1c", 0.5, 0.5, 0]], "relaxed_in": "r²SCAN", "starting_structure": "a calculated one from the Alexandria database"}, "ground_state": {"method": "r²SCAN", "program": "dft", "energy_above_hull_meV_per_atom": 4, "magnetic_order": "none"}, "notes_on_the_results": {"notes": ["The free electrons' plasma energy is 4.56 eV (4.4 across c and 4.9 along c). The plasmon is given for light polarised along c, where the crystal conducts best. That polarisation's ε₁ first rises through zero at 0.68 eV, but with an ε₂ of 44 that is too damped to count as a plasmon. The lowest zero that is sharp, or has little loss, is the plasmon at 10.38 eV.", "Up to 8 eV, the mean ε₂ of the transitions between bands has a local peak of 54 at 1.0 eV. For light polarised along c, the ε₂ of the transitions between bands is already over 1 at 0.3 eV, the lowest energy that is looked at, so no onset is given. A clear window, in which it stays under 1 just above the plasmon, is looked for only where the plasmon lies under 5 eV.", "At 633 nm, depending on the polarisation, it reflects 66% across c and 61% along c, a contrast of 5 points.", "The absorption of a small sphere of it in water has no strong, clear peak between 0.5 and 5 eV, but rises to 61 μm² per μm³ by 5 eV. The sphere's plasmon needs ε₁ near −3.5 and a small ε₂.", "From 1.45 eV to 1.70 eV, ε₁ is negative for one polarisation and positive for another, and that is the widest of several such stretches. But to count as hyperbolic it has to be larger in size than ε₂ in both, and no such range is 0.05 eV wide. Within that stretch it comes nearest at 1.57 eV, where ε is 6.6 + 50i across c and −5.4 + 39i along c."]}, "run_times": {"this_property": ["r²SCAN single point with independent-particle optics (8 atoms, 504 k-points, 252-point k-mesh for the optics, 147 bands, k·p interpolation between the k-points): 1.8 min on 4 vCPUs (AMD EPYC)."]}}